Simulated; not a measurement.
{"property": "binding of a point defect to a dislocation", "host": "ZnTe", "host_structure": "zinc-blende", "dislocation": "30° Shockley partial", "burgers_vector": "1/6⟨112⟩, 2.50 Å long", "line": "⟨110⟩", "glide_plane": "{111}", "core": "Te core", "form": "a bonding that the learned potential proposed", "defect": "interstitial H", "series": ["Interstitials at the 30° Shockley partial (Te core) in ZnTe, by defect", "Interstitial H at the dislocations of ZnTe, by dislocation"], "definition": "The defect's energy in the perfect crystal less that at its best place found at the core, each over the same cell without it, so that a positive value means attraction. The defect is defined by the atoms added and removed, and may take any shape. The main value has the Fermi level at the middle of each method's own gap, and on each side the charge that HSE06 makes stable there, among those found. The cores' own bands keep their filling.", "cell": "A periodic cell of 576 atoms, 17.3 Å long along the line, has two straight dislocations of opposite sign, joined by a ribbon of intrinsic stacking fault. Each lies 21 Å from the nearest other, and the cell was strained to cancel its mean stress, except along the line. The two cores are chemically unlike, and can carry opposite charges, which shifts each one's electrostatic potential. One dislocation takes the defect.", "method": "Plane-wave PAW DFT in our DFT code, at 0 K, with no vibrations or spin–orbit coupling. Every run has a cutoff of 330 eV (the middle of its fade, and below the program's default for many elements), with our DFT code's larger frozen core for Te, and Gaussian smearing of 0.01 eV. r²SCAN relaxed the structures, at its own lattice. The values in HSE06 and a dielectric-dependent r²SCAN hybrid (12.7% exact exchange, which is 1/ε∞ in r²SCAN) are single points on those. Each supercell's energy follows our DFT code's search for lower electronic states, magnetic ones included. The reference is a perfect supercell of 576 atoms with the same length along the line. Forces are under 0.02 eV/Å, at the k-point (¼, ¼, ¼). Charged cells have Kumagai and Oba's correction, with r²SCAN's static permittivity (a mean of 10.5), and the two cells are aligned by the potential at the atoms farthest from the cores. A charge counts only where our own test finds its carriers bound to the defect, and not spread through the cell or along a core. A carrier that only a hybrid's own relaxation would trap is missed.", "search": "At the core the learned potential PET-MAD made 96 relaxations, from unlike hollows and other places and from random leaps. At each charge of the main search another learned potential relaxed 76 starts. DFT relaxed 11 structures: the lowest of those, and at other charges its own lowest. The perfect crystal was searched likewise, with 12 in DFT.", "known_errors": "This kind of calculation missed its small check against measurements. In Si, r²SCAN binds neutral O 44% and neutral B 90% more strongly than measured, and neutral Au 53% more weakly, though measurements average over sites. A weaker check of sites, mostly against images of nitride alloys, passed with 9 of 10: in eight cases in GaN, AlN and diamond (four from one experiment) r²SCAN puts the solute on the observed side of the core, as its size alone would, and in GaN it picks the dislocation that gathers more Al, but not the one that gathers more Mg. Binding energies in other hosts, and the charge levels, are unchecked. In 15 repeats, a cell with 1.8 times the atoms changed r²SCAN's binding by 0.025 eV (3%) on average, and by up to 0.08 eV (20%) for a charged dopant in GaAs. In 5, a longer line changed it by 0.016 eV (1%) on average. In 29 random cases, two searches from different seeds, one twice as wide and neither with exchanges of atoms, gave main values within 0.05 eV in 25. For a vacancy and an interstitial in SiC they differed by 0.6 and 0.7 eV (19 and 66%). In 6 cases the energy at some charge differed by over 0.1 eV, so the other charges and the levels are less sure. On 67 bindings in 14 semiconductors, r²SCAN in VASP differed by 0.024 eV (2%) on average, and at most by 0.18 eV (43%), for Cu in InP. That leaves out five in which VASP ended in another spin state, and those in which it gave no value. In 58 tests of r²SCAN, PBEsol and RPBE on small cells, these settings gave forces within 0.5% of those at 600 eV with the default cores.", "doubts": ["A charged defect's binding here includes the electrostatic potential of a charged line, which depends on the distance to the other core, and in a real crystal on its screening."], "charge": {"at_the_core": 1, "in_the_perfect_crystal": 1}, "binding_energy_eV": {"r²SCAN": 1.39, "HSE06": 1.46, "dielectric-dependent r²SCAN hybrid": 1.46}, "agreement": "All find attraction. They span 0.07 eV, or 5% of their mean size.", "by_charge": {"+3": {"r²SCAN at the core": "not calculated", "r²SCAN in the perfect crystal": "leaves holes in a band"}, "+1": {"r²SCAN at the core": "1 Te at 1.69 Å, 0.0 μB", "r²SCAN in the perfect crystal": "1 Te + 1 Zn at 1.69–2.02 Å, 0.0 μB", "binding_eV": {"r²SCAN": 1.39, "HSE06": 1.46}}, "0": {"r²SCAN at the core": "2 Zn at 1.67–1.75 Å, 1.0 μB, and metastable, as freeing carriers to a band gains 0.59 eV", "r²SCAN in the perfect crystal": "1 Zn + 1 Te at 1.62–2.00 Å, 1.0 μB"}, "−1": {"r²SCAN at the core": "2 Zn at 1.67–1.76 Å, 0.0 μB", "r²SCAN in the perfect crystal": "2 Zn at 1.71–1.72 Å, 0.0 μB", "binding_eV": {"r²SCAN": 0.13, "HSE06": 0.09}}, "−3": {"r²SCAN at the core": "changes the other dislocation's bonds, probably by passing carriers to it", "r²SCAN in the perfect crystal": "leaves electrons in a band"}}, "charge_levels": {"about": "Transitions between the charges that count, in eV above the perfect crystal's valence edge, so with no shallow, hydrogen-like ones. HSE06 has only the charges that r²SCAN makes stable in or near its gap, at the core or in the crystal. The core's are given only within the window in which the clean core stays neutral, as judged by the clean array's bands and by opening or forming a bond to trap two carriers, with like trials of one. Here it's narrowed by a deeper trap, which separate runs found by relaxing a guest's charged form without the guest.", "r²SCAN": {"crystal's_gap": 1.8, "in_the_perfect_crystal": {"+1/−1": 0.82}, "window": [0.48, 1.64], "at_the_core": {"+1/−1": 1.45}, "binding_eV_with_the_Fermi_level_at_the_window's_ends": [1.39, 0.13]}, "HSE06": {"crystal's_gap": 2.24, "in_the_perfect_crystal": {"+1/−1": 1.14}, "window": [0.8, 2.08], "at_the_core": {"+1/−1": 1.83}, "binding_eV_with_the_Fermi_level_at_the_window's_ends": [1.46, 0.09]}}, "by_place": {"about": "r²SCAN's binding at each unlike place that it relaxed, with the charge +1 there and in the perfect crystal.", "columns": ["x from the core's middle (Å)", "y", "the clean site's volume (% over the crystal's)", "nearest atoms", "binding (eV)"], "rows": [[-1.9, -0.5, 0.7, "1 Te at 1.69 Å", 1.39], [1.4, -0.6, 0.9, "1 Te at 1.69 Å", 1.39], [1.2, 4.6, 3.0, "2 Zn at 1.67–1.75 Å", -0.71]]}, "structures_in_r²SCAN": {"about": "Of the main states. Atoms are given in Å from the guest, with z along the line, and at the core y normal to {111}. The crystal's nearest neighbours are 2.65 Å apart. An interstitial's clean site is the six nearest atoms of the clean cell. A Löwdin charge depends on its basis, and suits only a comparison of the two places.", "clean_core": {"period_ang": 8.65, "in_8.65_ang_of_line": {"rings_of_3_4_5_or_7_atoms": {"4": 1}, "atoms_without_their_four_usual_neighbours": {"Te bonded to 3 Zn": 2}}, "shortest_and_longest_bonds_ang": {"Zn–Te": [2.56, 2.75]}, "least_and_greatest_bond_angle_deg": [84, 134]}, "at_the_core": {"ang_from_the_core's_middle": 1.9, "side": "the extra half-plane's (compressed)", "clean_site's_Voronoi_volume_percent_over_the_crystal's": 0.7, "electron's_potential_energy_at_the_clean_site_over_the_far_atoms'_eV": 0.57, "nearest_atoms": "1 Te at 1.69 Å", "host_atoms_that_moved_over_0.3_bonds": 1, "Lowdin_charge_e": 0.0, "moment_added_to_the_cell_muB": 0.0, "charge_correction_eV": 0.06, "atoms": ["H 0.00 0.00 0.00", "Te -0.22 -0.06 -1.67", "Te -0.18 0.00 2.88", "Zn 2.02 0.99 1.96", "Zn -2.65 1.04 -1.42", "Zn -0.22 -2.73 -1.76", "Te 3.36 0.08 -0.13", "Zn 2.22 0.93 -2.41", "Zn -0.24 -2.55 2.59", "Te 1.00 -3.48 0.42", "Te -3.82 0.12 0.75", "Zn -2.52 1.05 2.90", "Te 1.73 3.60 1.49", "Zn 3.46 -2.55 0.12", "Te -2.19 3.64 -1.01", "Zn 0.41 4.42 -0.75", "Te -2.74 -3.47 -1.56", "Zn -3.92 -2.54 0.63"]}, "in_the_perfect_crystal": {"nearest_atoms": "1 Te + 1 Zn at 1.69–2.02 Å", "host_atoms_that_moved_over_0.3_bonds": 0, "Lowdin_charge_e": -0.1, "moment_added_to_the_cell_muB": 0.0, "charge_correction_eV": 0.06, "atoms": ["H 0.00 0.00 0.00", "Te 0.02 1.69 0.00", "Zn 0.02 -2.02 0.00", "Te -2.54 -2.28 0.00", "Te 1.30 -2.28 -2.22", "Te 1.30 -2.28 2.22", "Zn -1.31 2.26 2.30", "Zn -1.31 2.26 -2.30", "Zn 2.68 2.25 0.00", "Te -3.74 1.29 2.16", "Te -3.75 1.29 -2.16", "Te 0.02 1.29 4.34", "Te 0.02 1.29 -4.34", "Te 3.77 1.29 2.18", "Te 3.77 1.29 -2.18", "Zn -3.74 -1.36 2.21", "Zn -3.74 -1.36 -2.21", "Zn -0.02 -1.36 4.35", "Zn -0.02 -1.36 -4.35", "Zn 3.81 -1.36 -2.15", "Zn 3.81 -1.36 2.15"]}}, "run_times": ["r²SCAN relaxation of the host alone in the dipole's cell, with a search for lower electronic states, in our DFT code (576 atoms): 57 s on one H100.", "a search of a defect's sites and shapes, with the learned potential PET-MAD, 2 runs (576 atoms): 206 to 336 s each on 16 vCPUs (Intel Xeon).", "r²SCAN relaxation of the defect in the dipole's cell, with a search for lower electronic states, in our DFT code, 11 runs (577 atoms): 56 to 378 s each on one H100.", "relaxations with a learned potential, and not DFT, 10 runs (577 atoms): 14 to 31 s each on one shared H100.", "r²SCAN relaxation of the host after the guest has left, in the dipole's cell, with a search for lower electronic states, in our DFT code, 3 runs (576 atoms): 62 to 65 s each on one H100.", "HSE06 single point of the defect in the dipole's cell, with a search for lower electronic states, in our DFT code, 2 runs (577 atoms): 129 to 131 s each on one H100.", "HSE06 single point of the host alone in the dipole's cell, with a search for lower electronic states, in our DFT code (576 atoms): 124 s on one H100.", "r²SCAN relaxation of carriers that the clean core traps, in the dipole's cell, with a search for lower electronic states, in our DFT code, 7 runs (576 atoms): 152 to 400 s each on one H100.", "HSE06 single point of carriers that the clean core traps, in the dipole's cell, with a search for lower electronic states, in our DFT code, 2 runs (576 atoms): 153 to 161 s each on one H100.", "dielectric-dependent r²SCAN hybrid single point of the defect in the dipole's cell, with a search for lower electronic states, in our DFT code (577 atoms): 193 s on one H100.", "dielectric-dependent r²SCAN hybrid single point of the host alone in the dipole's cell, with a search for lower electronic states, in our DFT code (576 atoms): 190 s on one H100.", "r²SCAN relaxation of the host alone in the perfect supercell, with a search for lower electronic states, in our DFT code (576 atoms): 49 s on one H100.", "r²SCAN relaxation of the defect in the perfect supercell, with a search for lower electronic states, in our DFT code, 12 runs (577 atoms): 54 to 118 s each on one H100.", "HSE06 single point of the defect in the perfect supercell, with a search for lower electronic states, in our DFT code, 2 runs (577 atoms): 128 to 139 s each on one H100.", "HSE06 single point of the host alone in the perfect supercell, with a search for lower electronic states, in our DFT code (576 atoms): 127 s on one H100.", "dielectric-dependent r²SCAN hybrid single point of the defect in the perfect supercell, with a search for lower electronic states, in our DFT code (577 atoms): 186 s on one H100.", "dielectric-dependent r²SCAN hybrid single point of the host alone in the perfect supercell, with a search for lower electronic states, in our DFT code (576 atoms): 191 s on one H100."]}